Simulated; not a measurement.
{"formula": "CsIn(HPO4)2", "space_group": "P2_1/c", "property": "refractive index and optical absorption", "method": {"name": "r²SCAN by independent particles, moved to HSE06's gap, without excitons, local fields, phonons or spin–orbit coupling", "program": "dft", "known_error": "In our tests on 54 crystals with direct gaps over 1.2 eV, it missed the refractive index measured below the gap by 3% on average, while Abbe numbers were about a quarter too high, and absorption near the edge was often only half the measured."}, "notes": ["The onsets share the error of HSE06's gap. In our tests on 19 crystals other than halides to which it gave over 6 eV, HSE06 missed the measured gap, mostly an edge of absorption, by 0.65 eV on average, and was usually too narrow.", "The remaining notes are on the crystal's structure and ground state.", "The gap in r²SCAN is typically 20 to 30% too narrow, by our tests."], "structure": {"cell": {"a": 5.347, "b": 9.208, "c": 14.815, "beta": 94.25}, "sites": [["Cs", "4e", 0.2371, 0.0022, 0.3908], ["In", "4e", 0.2533, 0.5377, 0.351], ["H", "4e", 0.237, 0.2079, 0.0467], ["H", "4e", 0.3326, 0.7043, 0.1746], ["P", "4e", 0.2118, 0.6525, 0.5614], ["P", "4e", 0.2693, 0.2411, 0.6917], ["O", "4e", 0.0625, 0.1543, 0.2128], ["O", "4e", 0.067, 0.1236, 0.9261], ["O", "4e", 0.2377, 0.0907, 0.7314], ["O", "4e", 0.2505, 0.6828, 0.4624], ["O", "4e", 0.2551, 0.2064, 0.5855], ["O", "4e", 0.2824, 0.6959, 0.1088], ["O", "4e", 0.3785, 0.5344, 0.6038], ["O", "4e", 0.4685, 0.6987, 0.2799]], "relaxed_in": "r²SCAN", "starting_structure": "a measured one from the Crystallography Open Database"}, "values": {"refractive_index_at_long_wavelengths": 1.62, "electronic_permittivity": 2.61, "refractive_index_at_589_nm": 1.63, "refractive_index_at_589_nm_by_polarisation": {"at 36° from a": 1.62, "along b": 1.63, "at 40° from c": 1.64}, "birefringence_at_long_wavelengths": 0.02, "birefringence_at_589_nm": 0.02, "abbe_number": 74, "onset_of_direct_absorption_at_1_per_μm_eV": 6.95, "onset_above_band_gap_eV": 0.79, "onset_of_direct_absorption_at_10_per_μm_eV": 7.6, "direct_absorption_at_589_nm_per_μm": 0, "efficiency_of_an_ideal_solar_cell_0.5_μm_thick_by_direct_absorption_percent": 0.0}, "ground_state": {"method": "r²SCAN", "program": "dft", "energy_above_hull_meV_per_atom": 0, "magnetic_order": "none"}, "notes_on_the_results": {"notes": ["Every transition is moved up by 1.18 eV, which makes the least direct gap 6.16 eV, as in HSE06. That is also its band gap.", "The transition across r²SCAN's least direct gap, at Γ, is forbidden or nearly so: its Kane energy 2|p|²/m is under 0.01 eV. The first transition at that point whose mean Kane energy is 1 eV or more lies 1.23 eV higher.", "Direct absorption that is under 1 per μm, but can still matter in a thick piece, begins at the least direct gap of 6.16 eV.", "Some polarisation reaches 1 per μm at 6.79 eV, and at 7.05 eV all of them do, a spread of 0.26 eV. The first polarisation lies at 28° from a and the last along b, 90° apart.", "Up to 13 eV, the mean ε₂, smoothed by 0.1 eV, has peaks of 1.2 at 8.3 eV and 2.7 at 11.6 eV."]}, "run_times": {"this_property": ["HSE06 single point with band energies (56 atoms, 8 k-points, bands at 4 k-points): 51 s on 32 vCPUs (Intel Xeon).", "r²SCAN single point with independent-particle optics (56 atoms, 30 k-points, 323 bands, k·p interpolation between the k-points): 41 s on 16 vCPUs (AMD EPYC).", "r²SCAN single point with independent-particle optics (56 atoms, 30 k-points, 1 k-point for the optics, 102 empty bands): 22 s on 16 vCPUs (AMD EPYC).", "Together these used 44 vCPU-minutes."]}}